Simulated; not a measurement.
{"material": "amorphous SiO₂/largely crystalline HfO₂ with an oxide layer of 50% Mg and 50% Y", "family": "dipole layers between amorphous silica and largely crystalline hafnia", "design": {"dopant": "Mg", "codopant": "Y", "share": 50}, "added_cations_1e14_per_cm2": {"Mg": 3.63, "Y": 3.63}, "method": "Learned potentials made this structure. NEP89 quenched the two films, and PET-MAD relaxed them, and then, with every mass set to 25 u, melted the middle of the stack at 5000 K, held it at 3200 K for 4.5 ps, cooled it to 1400 K in 9 ps and then to 100 K, and relaxed it. r²SCAN at 500 eV (PAW, Γ point, dipole correction) then relaxed it for up to 12 steps, towards 0.12 eV/Å. Atoms tagged 0 stayed where the potentials put them, and those tagged 2 moved as one body. The undoped stacks' and crystalline oxides' values were calculated beforehand in the DFT code, with the same PAW files. A threshold shift is the vacuum step of a blank, which is the same stack with a layer of HfO₂, less this stack's.", "check_against_measurements": "This method missed its check: for six elements, differences between mean shifts were 0.32 V off, where 0.25 was allowed and predicting no change gives 0.44. That supports a large change's direction, and not its size. The other quantities are unchecked. Measured with Y alone, in other stacks: −0.14 V for 0.1 nm of its oxide, and −0.22 V for 0.7 nm (Zheng et al., IEEE Transactions on Electron Devices, 2022).", "limits": "There is no silicon channel, gate metal or fixed charge, and the layer was put at the interface by hand. The potentials have no explicit long-range electrostatics. PET-MAD's energies favour large dipoles more than r²SCAN's do, so it probably exaggerates differences between layers. The slab's free faces can set its gap. The melt's height is fixed by an assumed volume for each oxide, which the added thickness mostly repeats.", "note": "This is one small glass. Its step scatters from glass to glass by 0.6 to 1.2 V, depending on the layer, so only the mean of many is a prediction. A state's shares are as the DFT code divides it among the atoms, and another division would give other shares.", "zero_of_the_shifts": "The blank only adds HfO₂ to HfO₂, which should shift nothing, yet its vacuum step lies 0.26 ± 0.05 V from that of the stack with no layer, for an unknown cause. So the zero of these shifts is unsure by about that much, and those from the blank were mostly more negative than the measured ones.", "threshold_shift_of_all_cells_V": {"mean": -0.422, "standard_error": 0.072, "cells": 128, "mean_from_the_stack_with_no_layer": -0.158}, "r2SCAN": {"vacuum_step_hafnia_less_silica_eV": -2.118, "slab_gap_eV": 3.549, "highest_filled_state_shares": {"O": 0.95, "Si": 0.04, "Hf": 0.0, "Y": 0.0, "Mg": 0.01}, "lowest_empty_state_shares": {"O": 0.47, "Si": 0.01, "Hf": 0.48, "Y": 0.03, "Mg": 0.01}, "threshold_shift_V": 0.51, "largest_force_left_eV_per_angstrom": 0.1, "dopants": {"Mg": {"effective_coordination_number": 3.96, "oxygen_bond_angstrom": 2.006, "share_of_its_oxygens_on_Si": 0.79, "share_of_its_oxygens_on_Hf": 0.29}, "Y": {"effective_coordination_number": 4.82, "oxygen_bond_angstrom": 2.214, "share_of_its_oxygens_on_Si": 0.67, "share_of_its_oxygens_on_Hf": 0.44}}, "Si_O_Si_bridges": 39, "oxygens_on_one_Si": 18, "O_O_bonds": 0}, "structure_from_the_learned_potentials": {"cell_angstrom": [10.5, 10.5, 29.0], "elements": "O O O Si O Si O Si O O O Si Si O Si O Si O O Si O O O Si Si O O O Si Si O Si O Si O Si O Si O Si O O Si O Si O O O O Si O O O O O O O O O O Si O Si O Si O O O O O Si O Hf Hf O Hf O O O O O O Hf O Hf Hf O Hf O Hf O O O O O Hf Hf Hf O O Hf O Hf O O O O Hf Hf O O O Hf O O O Hf O O Hf O O O Hf O O O O O O Hf O Hf O O O Hf O O Hf O O Hf O O Y O Y Mg O O O Y O O Mg O O Mg O Mg Y", "tags": "111010011010001111101001000000111001010101100100101101010011110010001110222112122122121111221112111212121121212122121122212221212111212212121221111111111111111111", "positions_angstrom": [[2.669, 5.665, 10.114], [4.503, 1.491, 12.532], [4.647, 0.714, 10.142], [3.048, 6.274, 8.691], [5.795, 5.752, 10.186], [3.704, 4.766, 6.226], [3.866, 1.414, 7.736], [5.565, 1.491, 11.325], [4.132, 7.299, 18.692], [5.513, 8.206, 5.611], [7.822, 7.689, 16.453], [8.765, 9.824, 6.544], [5.03, 0.634, 8.553], [2.208, 0.648, 5.787], [2.674, 9.745, 14.945], [6.667, 0.294, 11.542], [5.654, 7.166, 9.293], [8.399, 8.926, 11.759], [8.885, 1.814, 9.921], [8.962, 6.721, 6.735], [10.095, 7.181, 15.157], [8.94, 5.704, 8.015], [10.147, 10.12, 5.7], [2.737, 5.462, 11.692], [7.987, 1.631, 8.531], [7.657, 6.452, 5.765], [0.04, 3.918, 9.172], [5.44, 9.821, 7.662], [5.764, 9.775, 6.055], [8.961, 4.293, 8.811], [4.555, 2.868, 16.72], [6.821, 9.14, 11.576], [0.952, 1.457, 9.247], [3.611, 1.467, 6.136], [2.461, 5.691, 5.623], [8.792, 6.518, 15.918], [8.666, 0.412, 7.734], [10.256, 0.569, 14.21], [1.766, 6.825, 7.87], [1.084, 10.33, 9.357], [6.324, 6.992, 7.809], [8.064, 4.492, 10.118], [6.7, 4.582, 10.931], [6.371, 1.542, 8.603], [6.106, 6.777, 6.203], [8.964, 0.01, 15.005], [8.414, 3.063, 7.881], [5.112, 5.533, 5.8], [2.296, 9.895, 10.27], [1.471, 6.856, 6.261], [6.242, 8.378, 10.236], [10.196, 9.815, 10.081], [4.819, 0.511, 5.459], [3.504, 6.689, 12.456], [8.879, 8.308, 7.14], [7.141, 5.073, 12.418], [3.632, 4.993, 7.846], [3.628, 3.132, 5.814], [3.104, 9.48, 13.433], [0.364, 2.695, 11.541], [9.923, 9.473, 11.624], [6.157, 8.537, 12.939], [1.202, 9.896, 6.206], [1.726, 8.403, 5.726], [6.893, 4.677, 13.993], [1.096, 9.805, 7.81], [4.09, 7.516, 8.89], [7.354, 10.024, 5.727], [10.127, 0.274, 12.644], [6.037, 3.054, 11.063], [10.453, 2.462, 10.018], [10.402, 6.494, 5.993], [3.98, 9.366, 23.107], [9.237, 9.361, 23.119], [5.127, 0.613, 23.541], [5.121, 0.881, 17.125], [6.718, 3.863, 19.853], [0.201, 2.361, 21.722], [1.902, 5.642, 15.207], [5.452, 5.865, 21.722], [5.123, 4.116, 23.536], [6.877, 5.71, 17.966], [3.976, 5.863, 23.106], [7.983, 2.362, 21.536], [7.558, 9.425, 19.354], [1.318, 0.613, 22.004], [7.15, 3.145, 14.352], [2.861, 6.086, 19.457], [9.216, 4.35, 19.567], [8.218, 6.161, 19.444], [0.204, 9.363, 21.723], [7.978, 5.865, 21.535], [6.149, 9.444, 17.813], [1.2, 5.573, 12.298], [5.316, 7.878, 15.496], [1.313, 7.612, 22.0], [1.054, 7.132, 16.563], [8.091, 2.342, 19.37], [9.198, 7.928, 19.322], [2.687, 0.618, 23.479], [2.647, 2.282, 19.412], [10.38, 7.608, 23.534], [5.576, 4.046, 18.117], [5.123, 7.614, 23.537], [5.312, 5.023, 14.158], [0.771, 8.834, 17.516], [7.941, 0.614, 23.497], [5.65, 7.339, 17.366], [3.978, 2.363, 23.108], [9.651, 5.797, 17.197], [2.726, 5.86, 21.517], [4.608, 5.47, 16.89], [1.314, 4.111, 22.001], [2.732, 9.374, 21.519], [4.154, 1.239, 18.843], [5.458, 9.366, 21.727], [0.141, 4.134, 18.206], [3.444, 0.239, 15.991], [2.683, 4.114, 23.475], [9.235, 2.359, 23.118], [0.198, 5.86, 21.718], [1.387, 0.656, 19.796], [7.938, 7.614, 23.492], [6.568, 4.114, 22.018], [10.38, 4.11, 23.536], [6.866, 0.728, 19.935], [2.73, 2.361, 21.518], [6.735, 7.563, 19.874], [2.684, 7.615, 23.469], [1.372, 4.027, 19.849], [0.331, 9.346, 19.306], [1.801, 2.918, 17.45], [9.232, 5.859, 23.117], [9.43, 2.624, 17.693], [7.937, 4.112, 23.492], [7.987, 9.371, 21.536], [3.033, 4.374, 16.306], [10.384, 0.61, 23.539], [1.438, 7.551, 19.893], [6.572, 0.614, 22.021], [6.806, 2.3, 17.739], [5.457, 2.364, 21.728], [6.568, 7.614, 22.018], [3.879, 4.172, 19.2], [1.778, 5.596, 17.758], [8.158, 1.98, 15.824], [7.971, 5.544, 14.917], [7.043, 9.214, 14.939], [4.352, 3.225, 13.523], [2.733, 3.049, 14.756], [1.196, 0.056, 14.888], [0.371, 8.37, 12.221], [1.611, 7.371, 13.445], [10.382, 2.152, 14.667], [9.199, 0.073, 19.024], [3.3, 10.476, 11.733], [3.17, 3.999, 12.196], [6.402, 0.626, 15.596], [1.851, 1.685, 15.874], [2.347, 8.245, 15.486], [4.966, 7.034, 13.696], [1.12, 3.626, 13.215]]}, "structure_after_r2SCAN": {"cell_angstrom": [10.5, 10.5, 29.0], "elements": "O O O Si O Si O Si O O O Si Si O Si O Si O O Si O O O Si Si O O O Si Si O Si O Si O Si O Si O Si O O Si O Si O O O O Si O O O O O O O O O O Si O Si O Si O O O O O Si O Hf Hf O Hf O O O O O O Hf O Hf Hf O Hf O Hf O O O O O Hf Hf Hf O O Hf O Hf O O O O Hf Hf O O O Hf O O O Hf O O Hf O O O Hf O O O O O O Hf O Hf O O O Hf O O Hf O O Hf O O Y O Y Mg O O O Y O O Mg O O Mg O Mg Y", "tags": "111010011010001111101001000000111001010101100100101101010011110010001110222112122122121111221112111212121121212122121122212221212111212212121221111111111111111111", "positions_angstrom": [[2.626, 5.586, 10.05], [4.366, 1.546, 12.504], [4.595, 0.732, 10.131], [3.048, 6.274, 8.691], [5.775, 5.747, 10.134], [3.704, 4.766, 6.226], [3.866, 1.414, 7.736], [5.476, 1.516, 11.332], [3.37, 7.373, 18.483], [5.513, 8.206, 5.611], [7.153, 7.829, 16.533], [8.765, 9.824, 6.544], [5.03, 0.634, 8.553], [2.208, 0.648, 5.787], [2.168, 9.846, 14.853], [6.542, 0.291, 11.607], [5.637, 7.164, 9.268], [8.24, 8.841, 11.591], [8.866, 1.801, 9.917], [8.962, 6.721, 6.735], [9.378, 7.305, 15.188], [8.94, 5.704, 8.015], [10.147, 10.12, 5.7], [2.53, 5.423, 11.613], [7.987, 1.631, 8.531], [7.657, 6.452, 5.765], [0.04, 3.918, 9.172], [5.44, 9.821, 7.662], [5.764, 9.775, 6.055], [8.961, 4.293, 8.811], [3.922, 2.963, 16.526], [6.682, 9.134, 11.532], [0.941, 1.419, 9.305], [3.611, 1.467, 6.136], [2.461, 5.691, 5.623], [8.112, 6.65, 15.97], [8.666, 0.412, 7.734], [9.746, 0.611, 14.064], [1.766, 6.825, 7.87], [1.041, 10.282, 9.366], [6.324, 6.992, 7.809], [8.057, 4.474, 10.134], [6.653, 4.574, 10.885], [6.371, 1.542, 8.603], [6.106, 6.777, 6.203], [8.449, 0.017, 14.843], [8.414, 3.063, 7.881], [5.112, 5.533, 5.8], [2.234, 9.816, 10.291], [1.471, 6.856, 6.261], [6.125, 8.423, 10.178], [10.142, 9.755, 10.057], [4.819, 0.511, 5.459], [3.375, 6.627, 12.344], [8.879, 8.308, 7.14], [6.99, 5.109, 12.389], [3.632, 4.993, 7.846], [3.628, 3.132, 5.814], [2.792, 9.619, 13.409], [0.235, 2.684, 11.551], [9.709, 9.506, 11.58], [5.974, 8.499, 12.861], [1.202, 9.896, 6.206], [1.726, 8.403, 5.726], [6.58, 4.648, 13.906], [1.096, 9.805, 7.81], [4.09, 7.516, 8.89], [7.354, 10.024, 5.727], [9.651, 0.388, 12.49], [5.983, 3.054, 11.023], [10.425, 2.448, 10.01], [10.402, 6.494, 5.993], [3.202, 9.443, 22.917], [8.459, 9.438, 22.93], [4.349, 0.69, 23.351], [4.52, 0.959, 17.022], [5.957, 3.936, 19.691], [-0.577, 2.438, 21.533], [1.287, 5.724, 15.009], [4.674, 5.942, 21.532], [4.345, 4.192, 23.347], [6.157, 5.758, 17.806], [3.198, 5.939, 22.917], [7.205, 2.438, 21.346], [6.832, 9.494, 19.166], [0.54, 0.69, 21.815], [7.036, 3.178, 14.26], [2.113, 6.172, 19.27], [8.478, 4.402, 19.463], [7.517, 6.239, 19.26], [-0.574, 9.44, 21.534], [7.2, 5.941, 21.346], [5.389, 9.542, 17.649], [0.984, 5.717, 12.102], [4.791, 7.866, 15.297], [0.535, 7.688, 21.811], [0.458, 7.264, 16.347], [7.372, 2.429, 19.225], [8.487, 8.019, 19.223], [1.909, 0.694, 23.29], [1.906, 2.346, 19.223], [9.602, 7.684, 23.345], [4.883, 4.12, 17.938], [4.345, 7.69, 23.348], [4.986, 4.872, 13.983], [0.111, 8.937, 17.332], [7.163, 0.69, 23.308], [4.948, 7.381, 17.204], [3.2, 2.439, 22.919], [8.869, 5.884, 17.249], [1.948, 5.936, 21.328], [3.924, 5.564, 16.666], [0.536, 4.188, 21.812], [1.954, 9.451, 21.33], [3.481, 1.41, 18.696], [4.68, 9.443, 21.538], [-0.584, 4.231, 18.097], [2.848, 0.35, 15.937], [1.905, 4.191, 23.286], [8.457, 2.435, 22.929], [-0.58, 5.937, 21.529], [0.641, 0.735, 19.609], [7.16, 7.69, 23.303], [5.79, 4.19, 21.828], [9.602, 4.187, 23.347], [6.136, 0.794, 19.75], [1.952, 2.438, 21.329], [5.999, 7.628, 19.657], [1.906, 7.692, 23.28], [0.654, 4.125, 19.692], [-0.398, 9.411, 19.104], [1.089, 2.985, 17.308], [8.454, 5.936, 22.928], [8.792, 2.666, 17.63], [7.159, 4.189, 23.302], [7.209, 9.448, 21.347], [2.354, 4.432, 16.215], [9.606, 0.687, 23.35], [0.686, 7.623, 19.709], [5.794, 0.691, 21.832], [6.156, 2.402, 17.586], [4.679, 2.44, 21.539], [5.79, 7.691, 21.829], [3.116, 4.284, 18.92], [1.038, 5.684, 17.568], [7.686, 1.929, 15.785], [7.324, 5.696, 14.942], [6.488, 9.3, 14.893], [3.906, 3.185, 13.543], [2.143, 3.114, 14.667], [0.682, 0.081, 14.729], [0.128, 8.551, 12.428], [1.57, 7.457, 13.275], [9.885, 2.168, 14.612], [8.455, 0.129, 18.767], [3.167, 10.57, 11.713], [2.786, 3.965, 12.202], [5.835, 0.719, 15.508], [1.178, 1.758, 15.727], [1.848, 8.338, 15.39], [4.85, 6.903, 13.537], [0.651, 3.848, 13.168]]}, "run_times": ["melt and quench of 2 cells with the learned potential PET-MAD, 64 runs (162 atoms): 3,751 to 5,517 s each on 4 vCPUs (AMD EPYC).", "r²SCAN relaxation, 128 runs (162 atoms): 134 to 1,151 s each on 16 vCPUs (AMD EPYC, Intel Xeon).", "HSE06 single point, 4 runs (162 atoms): 426 to 586 s each on 16 vCPUs (AMD EPYC)."]}